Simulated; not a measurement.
{"formula": "VO(AsO4)", "space_group": "Cc", "property": "electric field gradients and quadrupole couplings", "method": {"name": "r²SCAN", "program": "dft", "known_error": "In our tests on 74 crystals, 83 quadrupole couplings of various elements lay typically 10% from the measured ones, and within 25% four times in five, though small ones can be far off."}, "notes": ["The gradients are for atoms at rest. Vzz is the tensor's principal value of largest size. A coupling is the size of eQVzz/h, for the isotope's tabulated quadrupole moment Q (Stone, IAEA, INDC(NDS)-0833, 2021). A site's number counts its element's sites in the structure's order.", "The remaining notes are on the crystal's structure and ground state.", "In our tests on thirteen oxides of pentavalent V, the gap in r²SCAN was from 13% narrower than the measured one to 30% wider, and more often wider."], "caution": "Some of these results are doubtful; see the notes after them.", "structure": {"cell": {"a": 7.491, "b": 7.059, "c": 7.4, "beta": 116.59}, "sites": [["V", "4a", 0, 0.2318, 0], ["As", "4a", 0.2071, 0.3694, 0.708], ["O", "4a", 0.0412, 0.4932, 0.0185], ["O", "4a", 0.0826, 0.2264, 0.7922], ["O", "4a", 0.1914, 0.1666, 0.1931], ["O", "4a", 0.3158, 0.2264, 0.6053], ["O", "4a", 0.3799, 0.4949, 0.9005]], "relaxed_in": "r²SCAN", "starting_structure": "a guess, made by putting other elements into another crystal's structure, and relaxing or resizing it with learned potentials"}, "values": {"sites": {"V": {"Vzz_1e21_V_per_m2": 1.58, "asymmetry": 0.92, "isotope": "51V", "quadrupole_coupling_size_MHz": 1.99, "highest_NQR_line_MHz": 0.388}, "As": {"Vzz_1e21_V_per_m2": -3.35, "asymmetry": 0.79, "Vzz_axis": "at 33° to its shortest bond (to O)", "isotope": "75As", "quadrupole_coupling_size_MHz": 25.2, "highest_NQR_line_MHz": 13.8}, "O1": {"Vzz_1e21_V_per_m2": 12.6, "asymmetry": 0.14, "isotope": "17O", "quadrupole_coupling_size_MHz": 7.79, "highest_NQR_line_MHz": 2.33}, "O2": {"Vzz_1e21_V_per_m2": 14.0, "asymmetry": 0.24, "isotope": "17O", "quadrupole_coupling_size_MHz": 8.66, "highest_NQR_line_MHz": 2.57}, "O3": {"Vzz_1e21_V_per_m2": 1.09, "asymmetry": 0.62, "isotope": "17O", "quadrupole_coupling_size_MHz": 0.676, "highest_NQR_line_MHz": 0.19}, "O4": {"Vzz_1e21_V_per_m2": 13.6, "asymmetry": 0.3, "isotope": "17O", "quadrupole_coupling_size_MHz": 8.43, "highest_NQR_line_MHz": 2.49}, "O5": {"Vzz_1e21_V_per_m2": 13.2, "asymmetry": 0.09, "isotope": "17O", "quadrupole_coupling_size_MHz": 8.17, "highest_NQR_line_MHz": 2.45}}}, "ground_state": {"method": "r²SCAN", "program": "dft", "energy_above_hull_meV_per_atom": 0, "magnetic_order": "none"}, "notes_on_the_results": {"notes": ["By Löwdin's projections, As's p orbital along the axis of Vzz holds 0.66 electrons, and the two across it 0.64 each on average. These counts move charge from anions to cations, so they compare only between sites with like neighbours, and to about 0.03 electron. In our tests an imbalance of under 0.2 electron followed the gradient poorly.", "Where the asymmetry is near 1, Vzz's sign and axis say little."]}, "run_times": {"this_property": ["r²SCAN single point with electric field gradients (14 atoms, 243 k-points): 9 s on 16 vCPUs (AMD EPYC).", "r²SCAN single point (14 atoms, 243 k-points): 11 s on 16 vCPUs (AMD EPYC).", "Together these used 5.3 vCPU-minutes."]}}